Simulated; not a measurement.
{"material": "Pnma ZrPtGe(100) on Pm-3m ScRh₃(100)", "family": "joints between two conductors", "design": {"substrate": "ScRh3", "film": "ZrPtGe", "fit": 1}, "method": "One abrupt interface between two stoichiometric slabs in vacuum, at 0 K, with the film strained to the substrate. Indices are on the axes of each space group's standard setting. Each crystal was relaxed beforehand in r²SCAN+rVV10 in VASP. The learned potential PET-MAD ranked its faces and endings, and with D3 chose the arrangement, and but for magnetic metals and some other magnets set the film's thinning and inner displacements and each slab's far face, which DFT holds as they are. r²SCAN+rVV10 in our DFT code (PAW, 480 eV, dipole correction) relaxed up to 6 Å on each side of the interface, and the same atoms of each slab alone, for up to three pairs of endings. The values are those of the pair with the highest work of separation less the cost of its two cuts, which is the potential's less what the bare slabs gain in DFT.", "check_against_measurements": {"summary": "The works were compared with published values for 30 pairs. The 6 pairs of solid elements, whose values rest on estimated surface energies, were 0.27 J/m² off (root mean square), but the 24 of a metal on a carbide, nitride or boride, mostly measured as liquid drops and then raised by 28% (the median by which the solid metals' calculated surface energies exceed their liquids' measured surface tensions), were 1.3 J/m² too high on average, and their differences hardly beat predicting none (1.15 against 1.26 J/m²). The work functions of 41 faces, nearly all of elements, were 0.31 eV off, and 0.11 eV too low on average. Works between other compounds, and the distance, are unchecked. About a fifth of the library was added after this comparison: most of its magnets, ordered alloys and semimetals, every crystal of over 24 atoms, and those with Pr, Nd or a noble gas.", "properties": {"work of separation": {"bar": "missed, with an error in a change of 1.18 J/m², against a bar of 0.45 and 1.44 for predicting no change", "least_change_taken_as_resolved": "1.45 J/m²"}, "contact potential": {"bar": "missed, with an error in a change of 0.41 eV, against a bar of 0.30 and 0.82 for predicting no change", "least_change_taken_as_resolved": "0.45 eV"}}}, "warnings": ["Nothing tests how far the two crystals would react in time, or whether this interface could be grown. Other faces, endings or oxygen contents can give very different values."], "substrate": {"formula": "ScRh3", "space_group": "Pm-3m", "lattice_lengths_A": [3.891, 3.891, 3.891], "face": "(100)", "cells_in_the_ending": 1, "outer_planes_before_relaxing": "Rh₂, ScRh at 1.9 Å", "on_the_relaxed_bare_face": "each element's outermost atom lies at a depth of 0.0 Å for Rh and 1.8 Å for Sc", "bare_work_function_eV": 4.92}, "film": {"formula": "ZrPtGe", "space_group": "Pnma", "lattice_lengths_A": [6.677, 3.977, 7.685], "face": "(100)", "cells_in_the_ending": 1, "outer_planes_before_relaxing": "Zr, Zr at 0.4 Å, Pt at 1.1 Å, Ge₂ at 1.9 Å", "on_the_relaxed_bare_face": "each element's outermost atom lies at a depth of 0.0 Å for Zr, 1.0 Å for Pt and 1.4 Å for Ge", "note": "The lattice lengths are the unstrained crystal's, and the bare levels the strained film's.", "bare_work_function_eV": 3.67}, "fit": "1 cell of ZrPtGe(100) on 2 of ScRh₃(100), with [010] along [010], in 30.3 Å² and 48 atoms; the film is strained by +1.3% and −2.2% in the plane and +0.7% along its normal", "values": {"work_of_separation_J_per_m2": 5.06, "shortest_distance_across_A": 2.46, "contact_potential_eV": -1.26}, "standard_errors": {}, "definitions": {"work_of_separation_J_per_m2": "The energy to part the interface into two relaxed slabs, with the film still strained.", "shortest_distance_across_A": "The shortest distance between an atom of the substrate and one of the film.", "contact_potential_eV": "The film's work function less the substrate's, on the bare faces that join."}, "search": ["the learned potential PET-MAD, with D3's dispersion, relaxed 48 placings of 6 pairs of endings, and has a work of separation of 5.25 J/m² for this one", "ScRh₃ ends, before relaxing and in one cell of its face, in Rh₂, ScRh at 1.9 Å", "ZrPtGe ends, before relaxing and in one cell of its face, in Zr, Zr at 0.4 Å, Pt at 1.1 Å, Ge₂ at 1.9 Å"], "other_endings": ["in the same DFT with ZrPtGe ending in Pt, Ge₂ at 0.7 Å, Pt at 1.4 Å, Zr at 2.2 Å, which ranks 1.17 J/m² behind: contact potential +0.07 eV and work of separation 3.84 J/m², with a bare work function of 4.99 eV for ZrPtGe and Ge–Rh nearest across (its joined cell's furthest atom, of Ge, moved 0.72 Å)", "in the same DFT with ZrPtGe ending in Zr, Pt at 0.8 Å, Ge₂ at 1.5 Å, Pt at 2.2 Å, which ranks 1.22 J/m² behind: contact potential −1.89 eV and work of separation 3.92 J/m², with a bare work function of 3.04 eV for ZrPtGe and Zr–Rh nearest across (its joined cell's furthest atom, of Rh, moved 0.28 Å)"], "bonding": "shortest distance across 2.46 Å (Zr–Rh, the film's atom first); contacts within 1.17 times their covalent radii and 0.7 Å of both atoms' shortest: Zr–Rh 23.1 per nm² at 2.46–2.77 Å, Pt–Rh 13.2 per nm² at 2.91–3.24 Å", "structure": {"cell_A": [[3.891, 0.0, 0.0], [0.0, 7.782, 0.0], [0.0, 0.0, 38.4]], "symbols": "Sc Rh Rh Rh Sc Rh Rh Rh Sc Rh Rh Rh Sc Rh Rh Rh Sc Rh Rh Rh Sc Rh Rh Rh Pt Ge Ge Pt Zr Zr Pt Ge Ge Pt Zr Zr Pt Ge Ge Pt Zr Zr Pt Ge Ge Pt Zr Zr", "substrate_atoms": 24, "positions_from_the_learned_potential_A": [[0.0, 0.0, 7.45], [1.95, 1.95, 7.47], [0.0, 1.95, 9.36], [1.95, 7.78, 9.36], [3.89, 0.0, 11.3], [1.94, 1.95, 11.28], [3.89, 1.93, 13.24], [1.95, 0.0, 13.25], [3.89, 7.76, 15.2], [1.94, 1.95, 15.21], [3.89, 1.98, 17.18], [1.94, 7.76, 17.11], [0.0, 3.89, 7.45], [1.95, 5.84, 7.47], [0.0, 5.84, 9.36], [1.95, 3.89, 9.36], [3.89, 3.89, 11.3], [1.94, 5.84, 11.28], [0.0, 5.85, 13.23], [1.94, 3.89, 13.22], [0.0, 3.9, 15.09], [1.95, 5.87, 15.17], [0.0, 5.69, 17.21], [1.95, 3.95, 17.01], [3.89, 4.74, 30.83], [1.94, 6.33, 30.95], [3.89, 2.12, 30.66], [1.94, 0.78, 29.74], [1.94, 3.69, 29.16], [3.89, 6.65, 28.8], [0.0, 1.83, 27.92], [1.94, 0.34, 27.25], [3.89, 4.26, 27.19], [1.94, 5.71, 26.54], [1.94, 2.71, 25.77], [3.89, 7.65, 25.37], [3.89, 4.66, 24.6], [1.94, 6.11, 23.93], [3.89, 2.25, 23.85], [1.94, 0.77, 23.25], [1.94, 3.79, 22.35], [3.89, 6.56, 22.02], [3.89, 1.85, 21.28], [1.94, 0.28, 20.73], [3.88, 4.31, 20.4], [1.94, 5.6, 19.47], [1.93, 2.58, 19.03], [3.88, 7.67, 18.82]], "relaxed_positions_A": [[0.0, 0.0, 7.45], [1.95, 1.95, 7.47], [0.0, 1.95, 9.36], [1.95, 7.78, 9.36], [3.89, 0.0, 11.3], [1.94, 1.95, 11.28], [3.89, 1.93, 13.23], [1.94, 0.01, 13.24], [3.89, 7.74, 15.21], [1.94, 1.96, 15.17], [3.89, 1.97, 17.17], [1.94, 7.75, 17.11], [0.0, 3.89, 7.45], [1.95, 5.84, 7.47], [0.0, 5.84, 9.36], [1.95, 3.89, 9.36], [3.89, 3.89, 11.3], [1.94, 5.84, 11.28], [-0.0, 5.86, 13.2], [1.94, 3.89, 13.19], [-0.0, 3.92, 15.08], [1.94, 5.87, 15.14], [-0.0, 5.64, 17.28], [1.94, 3.93, 16.98], [3.89, 4.75, 30.87], [1.94, 6.34, 30.99], [3.89, 2.13, 30.69], [1.94, 0.79, 29.78], [1.94, 3.7, 29.2], [3.89, 6.66, 28.84], [0.0, 1.84, 27.96], [1.94, 0.36, 27.29], [3.89, 4.27, 27.23], [1.94, 5.72, 26.58], [1.94, 2.72, 25.8], [3.89, 7.66, 25.41], [3.89, 4.67, 24.64], [1.94, 6.12, 23.97], [3.89, 2.26, 23.87], [1.94, 0.8, 23.28], [1.94, 3.79, 22.41], [3.89, 6.62, 22.08], [3.89, 1.93, 21.22], [1.94, 0.28, 20.73], [3.89, 4.37, 20.48], [1.94, 5.51, 19.44], [1.94, 2.58, 19.05], [3.89, 7.67, 18.83]], "largest_force_eV_per_A": 0.046}, "run_times": ["structure search with the learned potential PET-MAD and D3 (48 atoms): 92 s on 16 vCPUs (AMD EPYC).", "r²SCAN+rVV10 relaxation of a slab in our DFT code, 6 runs (24 to 48 atoms): 60 to 230 s each on 16 vCPUs (Intel Xeon).", "r²SCAN+rVV10 single point of a slab in our DFT code, 7 runs (24 to 48 atoms): 16 to 215 s each on 16 vCPUs (AMD EPYC, Intel Xeon).", "r²SCAN+rVV10 relaxation of a slab in our DFT code (24 atoms): 86 s on 16 vCPUs (Intel Xeon)."]}